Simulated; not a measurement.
{"formula": "CaPdAl2", "space_group": "Pnma", "property": "orbital make-up of the electronic states", "method": {"name": "r²SCAN, with Löwdin's projections of the states", "program": "our DFT code", "known_error": "In our tests on 61 crystals, our DFT code and VASP agreed within 0.05 eV on a centre and 1 point on a share nine times in ten, but another choice of orbitals often changes a share by 10 to 60% of itself, and typically moves a centre by 0.1 eV, or by 0.3 for an early metal's d and 0.7 for a metal's p."}, "notes": ["Our DFT code projects the states on free atoms' orbitals, made orthogonal by Löwdin's method, and our own script averages over energy, so counts and shares are approximate.", "A shell's centre is the mean energy of the middle 80% of its filled states, over all its element's atoms, and its marks are the means around their 10% and 90% points. Its count includes its share of the bonds, so a formally empty shell has one too.", "Energies are from the Fermi level, and states are counted down to −12 eV, or −17 for Al 3p. A shell may have gaps between its marks, so its centre is a mean and needn't be a level. Weight in a distant band can pull a mark far out, and the centre too.", "Densities of states are of both spins, and are converged to about 5%, except beside narrow peaks and in dips. Those at the Fermi level are averaged over about 0.1 eV, so beside a steep edge they take in its tail.", "The rest of the states lies in shells that aren't named, such as most elements' outer s, or in no orbital, as between the atoms. Most metals' empty p shells aren't projected on, so their neighbours' counts and shares take in part of that weight.", "The empty d shell of Ca is projected on for the shares, and not for the counts.", "The d shell of Ca is wide enough to take in part of the neighbours' states, so its weight at the Fermi level can be too high."], "caution": "The crystal's structure or ground state is in some doubt; see the notes after the results.", "structure": {"cell": {"a": 15.431, "b": 7.254, "c": 5.658}, "sites": [["Ca", "4c", 0.1039, 0.25, 0.227], ["Ca", "4c", 0.367, 0.25, 0.5304], ["Pd", "4c", 0.1889, 0.25, 0.7681], ["Pd", "4c", 0.4284, 0.25, 0.0166], ["Al", "8d", 0.0451, 0.0615, 0.7088], ["Al", "8d", 0.2119, 0.5552, 0.5452]], "relaxed_in": "r²SCAN", "starting_structure": "a calculated one from the Alexandria database"}, "values": {"filled_shells": {"Pd 4d": {"electrons_per_atom": 9.4, "centre_eV": -4.03, "lower_mark_eV": -5.2, "upper_mark_eV": -2.7}, "Al 3p": {"electrons_per_atom": 2.5, "centre_eV": -2.76, "lower_mark_eV": -6.3, "upper_mark_eV": -0.5}}, "states_at_the_fermi_level_per_eV_per_atom": 0.33, "mean_states_per_eV_per_atom_in_ranges_from_the_fermi_level": {"−1.5 to 0 eV": 0.43, "−0.3 to 0 eV": 0.34, "0 to 0.3 eV": 0.34, "0 to 1.5 eV": 0.34}, "shares_at_the_fermi_level_percent": {"Al 3p": 48, "Ca 3d": 24, "Pd 4d": 10, "the rest": 18}, "states_at_the_fermi_level_per_eV_per_atom_of_its_element": {"Ca 3d": 0.31, "Pd 4d": 0.12, "Al 3p": 0.31}}, "ground_state": {"method": "r²SCAN", "program": "our DFT code", "energy_above_hull_meV_per_atom": 14, "magnetic_order": "none"}, "notes_on_the_results": {"notes": ["Within 1.5 eV of the Fermi level the density of states, per eV and atom and averaged over about 0.1 eV, is highest (0.54) at −1.25 eV. Within 1.5 eV of the Fermi level it is lowest (0.25) at +1.20 eV.", "The remaining notes are on the crystal's structure and ground state.", "Another structure of this formula, one built by analogy with a form of CaPdIn₂, in space group Cmcm, lies 13 meV per atom below the crystal."]}, "run_times": {"this_property": ["Our DFT code, r²SCAN single point with density of states, 2 runs (32 atoms, 105 k-points, 540-point k-mesh for the density of states): 2.3 to 2.9 min each on 16 vCPUs (Intel Xeon).", "Of these, the runs added for the analysis of the shells (methods run: r²SCAN) used 46 vCPU-minutes.", "Of these, the runs added for the analysis of the Fermi level (methods run: r²SCAN) used 37 vCPU-minutes.", "A calculation may also rest on runs that weren't added for it."]}}